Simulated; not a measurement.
{"formula": "C13H10N2O8", "space_group": "P-1", "property": "electric field gradients and quadrupole couplings", "method": {"name": "r²SCAN+rVV10", "program": "dft", "known_error": "In our tests on 74 crystals, 83 quadrupole couplings of various elements lay typically 10% from the measured ones, and within 25% four times in five, though small ones can be far off."}, "notes": ["The gradients are for atoms at rest. Vzz is the tensor's principal value of largest size. A coupling is the size of eQVzz/h, for the isotope's tabulated quadrupole moment Q (Stone, IAEA, INDC(NDS)-0833, 2021). A site's number counts its element's sites in the structure's order.", "Our tests had no ²H, and no ¹⁴N in a molecule. Where water or a CH₃, NH₃ or NH₄ group turns, a measured coupling is an average, and can be far smaller.", "The remaining notes are on the crystal's structure and ground state.", "In a crystal of molecules, the gap in r²SCAN+rVV10 was typically 35 to 45% narrower than by G₀W₀ in our tests."], "caution": "Some of these results are doubtful; see the notes after them.", "structure": {"cell": {"a": 7.505, "b": 9.61, "c": 9.743, "alpha": 88.08, "beta": 67.23, "gamma": 70.16}, "sites": [["C", "2i", 0.0392, 0.3301, 0.0667], ["C", "2i", 0.2266, 0.7065, 0.3329], ["C", "2i", 0.2666, 0.5669, 0.7471], ["C", "2i", 0.2548, 0.0367, 0.6914], ["C", "2i", 0.2493, 0.8847, 0.4995], ["C", "2i", 0.2548, 0.0218, 0.5372], ["C", "2i", 0.2523, 0.2832, 0.4506], ["C", "2i", 0.2603, 0.1258, 0.4304], ["C", "2i", 0.2593, 0.8451, 0.3606], ["C", "2i", 0.2979, 0.6006, 0.8684], ["C", "2i", 0.279, 0.0818, 0.2887], ["C", "2i", 0.2838, 0.9427, 0.2507], ["C", "2i", 0.333, 0.8968, 0.0907], ["H", "2i", 0.0202, 0.3957, 0.2753], ["H", "2i", 0.0807, 0.6994, 0.0873], ["H", "2i", 0.2042, 0.2855, 0.0026], ["H", "2i", 0.239, 0.9575, 0.9297], ["H", "2i", 0.2354, 0.8082, 0.5835], ["H", "2i", 0.2276, 0.5154, 0.3991], ["H", "2i", 0.2802, 0.2333, 0.6575], ["H", "2i", 0.2992, 0.158, 0.2047], ["H", "2i", 0.3724, 0.5165, 0.6358], ["H", "2i", 0.4369, 0.5894, 0.8832], ["O", "2i", 0.1699, 0.69, 0.2344], ["O", "2i", 0.2031, 0.9867, 0.0395], ["O", "2i", 0.2066, 0.3713, 0.3606], ["O", "2i", 0.2625, 0.1566, 0.742], ["O", "2i", 0.2528, 0.9307, 0.7662], ["O", "2i", 0.2543, 0.6077, 0.4257], ["O", "2i", 0.2928, 0.3235, 0.5536], ["O", "2i", 0.4858, 0.7905, 0.0176], ["N", "2i", 0.0562, 0.6105, 0.7907], ["N", "2i", 0.1057, 0.6644, 0.9817]], "relaxed_in": "r²SCAN+rVV10", "starting_structure": "a measured one from the Crystallography Open Database"}, "values": {"sites": {"C1": {"Vzz_1e21_V_per_m2": -2.41, "asymmetry": 0.17}, "C2": {"Vzz_1e21_V_per_m2": 3.58, "asymmetry": 0.7}, "C3": {"Vzz_1e21_V_per_m2": -2.87, "asymmetry": 0.3}, "C4": {"Vzz_1e21_V_per_m2": 3.47, "asymmetry": 0.52}, "C5": {"Vzz_1e21_V_per_m2": 3.85, "asymmetry": 0.21}, "C6": {"Vzz_1e21_V_per_m2": 2.14, "asymmetry": 0.61}, "C7": {"Vzz_1e21_V_per_m2": 3.64, "asymmetry": 0.22}, "C8": {"Vzz_1e21_V_per_m2": 2.54, "asymmetry": 0.41}, "C9": {"Vzz_1e21_V_per_m2": 2.28, "asymmetry": 0.53}, "C10": {"Vzz_1e21_V_per_m2": -2.64, "asymmetry": 0.33}, "C11": {"Vzz_1e21_V_per_m2": 3.34, "asymmetry": 0.27}, "C12": {"Vzz_1e21_V_per_m2": 2.96, "asymmetry": 0.35}, "C13": {"Vzz_1e21_V_per_m2": 3.56, "asymmetry": 0.68}, "H1": {"Vzz_1e21_V_per_m2": 2.83, "asymmetry": 0.13, "isotope": "2H", "quadrupole_coupling_size_MHz": 0.195, "highest_NQR_line_MHz": 0.153}, "H2": {"Vzz_1e21_V_per_m2": 3.08, "asymmetry": 0.11, "isotope": "2H", "quadrupole_coupling_size_MHz": 0.213, "highest_NQR_line_MHz": 0.166}, "H3": {"Vzz_1e21_V_per_m2": 2.66, "asymmetry": 0.09, "isotope": "2H", "quadrupole_coupling_size_MHz": 0.184, "highest_NQR_line_MHz": 0.142}, "H4": {"Vzz_1e21_V_per_m2": 2.14, "asymmetry": 0.11, "isotope": "2H", "quadrupole_coupling_size_MHz": 0.148, "highest_NQR_line_MHz": 0.115}, "H5": {"Vzz_1e21_V_per_m2": 2.83, "asymmetry": 0.03, "isotope": "2H", "quadrupole_coupling_size_MHz": 0.195, "highest_NQR_line_MHz": 0.148}, "H6": {"Vzz_1e21_V_per_m2": 1.76, "asymmetry": 0.17, "isotope": "2H", "quadrupole_coupling_size_MHz": 0.122, "highest_NQR_line_MHz": 0.096}, "H7": {"Vzz_1e21_V_per_m2": 0.93, "asymmetry": 0.46, "isotope": "2H", "quadrupole_coupling_size_MHz": 0.065, "highest_NQR_line_MHz": 0.056}, "H8": {"Vzz_1e21_V_per_m2": 2.79, "asymmetry": 0.06, "isotope": "2H", "quadrupole_coupling_size_MHz": 0.193, "highest_NQR_line_MHz": 0.147}, "H9": {"Vzz_1e21_V_per_m2": 2.97, "asymmetry": 0.08, "isotope": "2H", "quadrupole_coupling_size_MHz": 0.206, "highest_NQR_line_MHz": 0.158}, "H10": {"Vzz_1e21_V_per_m2": 2.92, "asymmetry": 0.1, "isotope": "2H", "quadrupole_coupling_size_MHz": 0.202, "highest_NQR_line_MHz": 0.156}, "O1": {"Vzz_1e21_V_per_m2": -14.4, "asymmetry": 0.22, "isotope": "17O", "quadrupole_coupling_size_MHz": 8.94, "highest_NQR_line_MHz": 2.66}, "O2": {"Vzz_1e21_V_per_m2": 12.4, "asymmetry": 0.05, "isotope": "17O", "quadrupole_coupling_size_MHz": 7.7, "highest_NQR_line_MHz": 2.31}, "O3": {"Vzz_1e21_V_per_m2": -11.3, "asymmetry": 0.76, "isotope": "17O", "quadrupole_coupling_size_MHz": 6.97, "highest_NQR_line_MHz": 1.92}, "O4": {"Vzz_1e21_V_per_m2": 11.3, "asymmetry": 0.3, "isotope": "17O", "quadrupole_coupling_size_MHz": 6.99, "highest_NQR_line_MHz": 2.06}, "O5": {"Vzz_1e21_V_per_m2": -13.0, "asymmetry": 0.37, "isotope": "17O", "quadrupole_coupling_size_MHz": 8.08, "highest_NQR_line_MHz": 2.36}, "O6": {"Vzz_1e21_V_per_m2": 11.9, "asymmetry": 0.08, "isotope": "17O", "quadrupole_coupling_size_MHz": 7.39, "highest_NQR_line_MHz": 2.22}, "O7": {"Vzz_1e21_V_per_m2": -11.1, "asymmetry": 0.77, "isotope": "17O", "quadrupole_coupling_size_MHz": 6.87, "highest_NQR_line_MHz": 1.89}, "O8": {"Vzz_1e21_V_per_m2": -14.2, "asymmetry": 0.15, "isotope": "17O", "quadrupole_coupling_size_MHz": 8.8, "highest_NQR_line_MHz": 2.63}, "N1": {"Vzz_1e21_V_per_m2": -3.16, "asymmetry": 0.8, "Vzz_axis": "at 90° to the line to its nearest atom, an H", "isotope": "14N", "quadrupole_coupling_size_MHz": 1.56, "highest_NQR_line_MHz": 1.49}, "N2": {"Vzz_1e21_V_per_m2": -3.13, "asymmetry": 0.87, "Vzz_axis": "at 88° to the line to its nearest atom, an H", "isotope": "14N", "quadrupole_coupling_size_MHz": 1.55, "highest_NQR_line_MHz": 1.5}}}, "ground_state": {"method": "r²SCAN+rVV10", "program": "dft", "energy_above_hull_meV_per_atom": 174, "magnetic_order": "none"}, "notes_on_the_results": {"notes": ["By Löwdin's projections, N1's p orbital along the axis of Vzz holds 1.45 electrons, and the two across it 1.26 each on average; N2's p orbital along the axis of Vzz holds 1.44 electrons, and the two across it 1.25 each on average. These counts move charge from anions to cations, so they compare only between sites with like neighbours, and to about 0.03 electron. In our tests an imbalance of under 0.2 electron followed the gradient poorly.", "Where the asymmetry is near 1, Vzz's sign and axis say little.", "The remaining notes are on the crystal's structure and ground state.", "Its volume ends 6% smaller than in the measured structure from which it began. The calculation leaves out thermal and zero-point expansion."]}, "run_times": {"this_property": ["r²SCAN+rVV10 single point with electric field gradients (66 atoms, 75 k-points): 28 s on 16 vCPUs (AMD EPYC).", "r²SCAN+rVV10 single point (66 atoms, 75 k-points): 54 s on 16 vCPUs (AMD EPYC).", "Together these used 22 vCPU-minutes."]}}